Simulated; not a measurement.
{"formula": "P2SeO7", "space_group": "Pa-3", "property": "orbital make-up of the electronic states", "method": {"name": "r²SCAN, with Löwdin's projections of the states", "program": "our DFT code", "known_error": "In our tests on 61 crystals, our DFT code and VASP agreed within 0.05 eV on a centre and 1 point on a share nine times in ten, but another choice of orbitals often changes a share by 10 to 60% of itself, and typically moves a centre by 0.1 eV, or by 0.3 for an early metal's d and 0.7 for a metal's p."}, "notes": ["Our DFT code projects the states on free atoms' orbitals, made orthogonal by Löwdin's method, and our own script averages over energy, so counts and shares are approximate.", "A shell's centre is the mean energy of the middle 80% of its filled states, over all its element's atoms, and its marks are the means around their 10% and 90% points. Its count includes its share of the bonds, so a formally empty shell has one too.", "Energies are from the valence-band top, and states are counted down to −12 eV. A shell may have gaps between its marks, so its centre is a mean and needn't be a level. Weight in a distant band can pull a mark far out, and the centre too.", "The shares of the highest filled and the lowest empty state are means over any states that are degenerate with them. Those within 0.3 eV can differ, since a flatter band nearby can outweigh that state.", "The rest of the states lies in shells that aren't named, such as most elements' outer s, or in no orbital, as between the atoms.", "These states are calculated without spin–orbit coupling, which would split Se 4p.", "The remaining notes are on the crystal's structure and ground state.", "The gap in r²SCAN is typically 20 to 30% too narrow, by our tests."], "caution": "Some of these results are doubtful; see the notes after them.", "structure": {"cell": {"a": 8.154}, "sites": [["P", "8c", 0.3876, 0.3876, 0.3876], ["Se", "4a", 0, 0, 0], ["O", "4b", 0.5, 0.5, 0.5], ["O", "24d", 0.0462, 0.7141, 0.3903]], "relaxed_in": "r²SCAN", "starting_structure": "a calculated one from the Open Quantum Materials Database"}, "values": {"filled_shells": {"P 3p": {"electrons_per_atom": 1.1, "centre_eV": -5.85, "lower_mark_eV": -10.3, "upper_mark_eV": -2.6}, "Se 4p": {"electrons_per_atom": 1.9, "centre_eV": -7.51, "lower_mark_eV": -9.3, "upper_mark_eV": -2.9}, "O 2p": {"electrons_per_atom": 4.9, "centre_eV": -3.25, "lower_mark_eV": -7.9, "upper_mark_eV": -0.9}}, "shares_within_0.3_eV_of_the_valence_band_top_percent": {"O 2p": 83, "P 3p": 1, "the rest": 16}, "shares_within_0.3_eV_of_the_conduction_band_bottom_percent": {"Se 4p": 53, "O 2p": 22, "P 3p": 3, "the rest": 21}, "shares_of_the_highest_filled_state_percent": {"O 2p": 85, "P 3p": 1, "the rest": 15}, "shares_of_the_lowest_empty_state_percent": {"Se 4p": 52, "O 2p": 20, "P 3p": 1, "the rest": 26}}, "ground_state": {"method": "r²SCAN", "program": "our DFT code", "energy_above_hull_meV_per_atom": 114, "magnetic_order": "none"}, "notes_on_the_results": {"notes": ["What a shell has below the lowest energy that is counted, as in the 2s bands of N, O and F, is left out, so its count can be short. That limit may run through a band here, so the marks and centres of P 3p may depend on it."]}, "run_times": {"this_property": ["Our DFT code, r²SCAN single point with density of states (40 atoms, 3×3×3 k-mesh, 7×7×7 k-mesh for the density of states): 23 s on 16 vCPUs (AMD EPYC)."]}}